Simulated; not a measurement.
{"formula": "La2Ni5Cu5", "space_group": "Pmmm", "property": "optical response and colour of a metal", "method": {"name": "r²SCAN", "program": "dft", "known_error": "In our tests on 21 metals, its reflectance near 633 nm missed the measured one by 4 percentage points in the median, but by 19 to 28 in copper, TiN and AuAl₂, and in an earlier test by 38 in VN."}, "notes": ["The spectrum is that of independent particles, without local fields or spin–orbit coupling. The free electrons' damping isn't calculated, but taken as 0.1 eV. The transitions between bands are smeared by 0.1 eV, and their lifetimes, which would smooth peaks and dips, are left out.", "A reflectance is a flat surface's at normal incidence, and the colour is that of its mirror reflection in daylight. They and ε are means over polarisations. The film is free-standing and has that mean ε, and the sunlight is AM1.5G. The sphere is far smaller than the wavelength, and a value for a range is a mean over photon energy.", "r²SCAN puts the filled d bands of Cu too high, so any transitions from them begin too low, in a true metal by some tenths of an eV. r²SCAN misplaces the f levels of La, so the transitions from or to them are unreliable.", "The lowest plasmon is taken as the first energy at which ε₁ rises through zero with an ε₂ under 2, or under 5 if that zero is sharp. The strongest peak of energy loss can lie far higher. Over 8 eV ε₁ often grazes zero, so the plasmon can be many eV wide, and another zero could have counted. Its energy hasn't been tested against measurement."], "structure": {"cell": {"a": 3.936, "b": 5.083, "c": 8.761}, "sites": [["La", "1a", 0, 0, 0], ["La", "1g", 0, 0.5, 0.5], ["Ni", "1d", 0.5, 0, 0.5], ["Ni", "4v", 0.5, 0.2486, 0.251], ["Cu", "1f", 0.5, 0.5, 0], ["Cu", "2q", 0, 0, 0.3329], ["Cu", "2r", 0, 0.5, 0.1708]], "relaxed_in": "r²SCAN", "starting_structure": "a calculated one from the Materials Project"}, "values": {"unscreened_plasma_energy_of_free_electrons_eV": 3.87, "least_unscreened_plasma_energy_over_polarisations_eV": 3.09, "polarisation_of_plasmon_and_onset": "along a", "lowest_plasmon_eV": 8.67, "interband_onset_eV": null, "reflectance_percent": {"450 nm": 55, "550 nm": 58, "633 nm": 62, "650 nm": 63}, "permittivity_at_633_nm": {"ε1": -6.5, "ε2": 20}, "interband_ε2": {"0.5 eV": 38, "0.75 eV": 51, "1 eV": 43, "1.25 eV": 39, "1.5 eV": 33, "2 eV": 20, "3 eV": 12, "5 eV": 6.5}, "plasmonic_quality_−ε1/ε2_at_633_nm": 0.32, "colour_CIELAB": {"L*": 81, "a*": 2, "b*": 4, "C*": 4}, "sunlight_absorbed_by_an_opaque_piece_percent": 38, "daylight_through_a_10_nm_film_percent": 24, "width_of_hyperbolic_range_eV": 0.0, "absorption_of_a_small_sphere_in_water_um2_per_um3": {"400 to 700 nm": 17, "700 to 1350 nm": 3.8}, "mean_interband_ε2_from_800_to_2500_nm": 41}, "ground_state": {"method": "r²SCAN", "program": "dft", "energy_above_hull_meV_per_atom": 0, "magnetic_order": "none"}, "notes_on_the_results": {"notes": ["The free electrons' plasma energy is 3.87 eV (5.1 along a, 3.1 along b and 3.1 along c). The plasmon is given for light polarised along a, where the crystal conducts best. With the transitions between bands, the lowest plasmon lies at 8.67 eV, where that polarisation's ε₁ rises through zero and ε₂, with the free electrons' part, is 1.9.", "Up to 8 eV, the mean ε₂ of the transitions between bands has a local peak of 51 at 0.8 eV. For light polarised along a, the ε₂ of the transitions between bands is already over 1 at 0.3 eV, the lowest energy that is looked at, so no onset is given. A clear window, in which it stays under 1 just above the plasmon, is looked for only where the plasmon lies under 5 eV.", "At 633 nm, depending on the polarisation, it reflects 66% along a, 61% along b and 58% along c, a contrast of 8 points.", "The absorption of a small sphere of it in water has no strong, clear peak between 0.5 and 5 eV, but rises to 80 μm² per μm³ by 5 eV. The sphere's plasmon needs ε₁ near −3.5 and a small ε₂.", "From 0.46 eV to 1.56 eV, ε₁ is negative for one polarisation and positive for another. But to count as hyperbolic it has to be larger in size than ε₂ in both, and no such range is 0.05 eV wide. Within that stretch it comes nearest at 0.58 eV, where ε is −25 + 59i along a, 18 + 42i along b and 8.0 + 44i along c."]}, "run_times": {"this_property": ["r²SCAN single point with independent-particle optics (12 atoms, 336 k-points, 168-point k-mesh for the optics, 210 bands, k·p interpolation between the k-points): 4.0 min on 4 vCPUs (AMD EPYC)."]}}